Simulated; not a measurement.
{"formula": "AlN", "space_group": "P6_3mc", "property": "relaxed structure and ground state", "method": {"name": "HSEsol", "program": "dft", "in_general": "The crystal is relaxed with density functional theory in a plane-wave PAW code, using HSEsol, a hybrid of PBEsol with a quarter of exact exchange at short range, with spin. DFT starts from a learned potential's guess (PET-MAD or PET-OMat) where that lies near the starting structure, and from the starting structure too where the guess goes far. A few collinear magnetic orders are tried wherever a moment survives, and the relaxation keeps the starting symmetry unless such an order lowers it. All this is at 0 K, for perfectly ordered crystals, without zero-point energy, spin–orbit coupling, a Hubbard U or long-range dispersion forces. Here r²SCAN relaxes each crystal first and searches its magnetic orders. HSEsol then relaxes it again on a coarser k-mesh, and its energy is corrected to the usual mesh by the change that r²SCAN shows between the two. In HSE06, where we tested it, that leaves an error of about 2 meV per atom in an insulator, and up to 20 in a metal. Where both functionals give a crystal no moments and a gap of over 0.15 eV, and r²SCAN shows that the coarser mesh displaces its structure, that is corrected in the same way.", "caveats": ["HSEsol keeps HSE06's screening length, which HSE06's authors chose partly by its agreement with 13 solids' measured band gaps, and this crystal may have been among them."]}, "values": {"volume_Å3_per_atom": 10.25, "density_g_per_cm3": 3.32, "formation_energy_eV_per_atom": -1.598, "band_gap_eV": 5.68, "least_direct_gap_eV": 5.68, "magnetic_order": "none"}, "structure": {"cell": {"a": 3.094, "c": 4.945}, "sites": [["Al", "2b", "1/3", "2/3", 0], ["N", "2b", "1/3", "2/3", 0.3824]], "relaxed_in": "HSEsol", "starting_structure": "a measured one from the Crystallography Open Database", "before_relaxation": {"space_group": "P6_3mc", "cell": {"a": 3.111, "c": 4.978}, "sites": [["Al", "2b", "1/3", "2/3", 0], ["N", "2b", "1/3", "2/3", 0.385]]}}, "measured": ["Measured at an unlisted temperature: a = 3.111 Å and c = 4.978 Å (Wyckoff, Crystal Structures, volume 1, 1963; COD 9008860). The relaxed volume is 1.8% smaller. In the measured cell, the relaxed fractional coordinates put every atom within 0.01 Å of its measured place."], "notes_on_the_results": {"notes": ["Relaxed AlN: space group P6_3mc, 4 atoms in the primitive cell, 10.25 Å³ per atom, 3.32 g/cm³", "Neighbours: Al has 4 N (3 at 1.88 and 1 at 1.89 Å) [AlN₄ tetrahedron]. N has 4 Al (3 at 1.88 and 1 at 1.89 Å). The shortest Al–Al distance is 3.05 Å.", "Formation energy: −1.598 eV per atom, from fcc Al (space group Fm-3m) and N₂ molecules.", "Magnetism: no moments.", "r²SCAN had relaxed the crystal to 10.40 Å³ per atom.", "Band gap (HSEsol): 5.68 eV, direct, at Γ. On this structure r²SCAN's gap is 5.00 eV, and direct."]}, "run_times": {"this_calculation": ["r²SCAN single point, 4 runs (4 atoms): from 2 s (1,152 k-points) to 11 s (320 k-points, spin-polarised) on 4 vCPUs (Intel Xeon), summing to 22 s.", "r²SCAN relaxation (4 atoms, 320 k-points, 4 steps): 13 s on 4 vCPUs (Intel Xeon).", "HSEsol relaxation (4 atoms, 100 k-points, 4 steps): 40 s on 16 vCPUs (Intel Xeon).", "r²SCAN single point with band energies, 2 runs (4 atoms, 320 k-points): 4 s (bands at 3 k-points) and 6 s (bands at 129 k-points) on 4 vCPUs (Intel Xeon).", "HSEsol single point (4 atoms, 144 k-points): 2 s on 16 vCPUs (Intel Xeon).", "Together these used 14 vCPU-minutes."]}}